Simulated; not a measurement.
{"material": "amorphous SiO₂/largely crystalline HfO₂ with an oxide layer of 50% Ac and 50% Sn", "family": "dipole layers between amorphous silica and largely crystalline hafnia", "design": {"dopant": "Ac", "codopant": "Sn", "share": 50}, "added_cations_1e14_per_cm2": {"Ac": 3.63, "Sn": 3.63}, "method": "Learned potentials made this structure. NEP89 quenched the two films, and PET-MAD relaxed them, and then, with every mass set to 25 u, melted the middle of the stack at 5000 K, held it at 3200 K for 4.5 ps, cooled it to 1400 K in 9 ps and then to 100 K, and relaxed it. r²SCAN at 500 eV (PAW, Γ point, dipole correction) then relaxed it for up to 12 steps, towards 0.12 eV/Å. Atoms tagged 0 stayed where the potentials put them, and those tagged 2 moved as one body. The undoped stacks' and crystalline oxides' values were calculated beforehand in the DFT code, with the same PAW files. A threshold shift is the vacuum step of a blank, which is the same stack with a layer of HfO₂, less this stack's.", "check_against_measurements": "This method missed its check: for six elements, differences between mean shifts were 0.32 V off, where 0.25 was allowed and predicting no change gives 0.44. That supports a large change's direction, and not its size. The other quantities are unchecked. No measured shift was compared for Ac. No measured shift was compared for Sn.", "limits": "There is no silicon channel, gate metal or fixed charge, and the layer was put at the interface by hand. The potentials have no explicit long-range electrostatics. PET-MAD's energies favour large dipoles more than r²SCAN's do, so it probably exaggerates differences between layers. The slab's free faces can set its gap. The melt's height is fixed by an assumed volume for each oxide, which the added thickness mostly repeats.", "note": "This is one small glass. Its step scatters from glass to glass by 0.6 to 1.2 V, depending on the layer, so only the mean of many is a prediction. A state's shares are as the DFT code divides it among the atoms, and another division would give other shares.", "zero_of_the_shifts": "The blank only adds HfO₂ to HfO₂, which should shift nothing, yet its vacuum step lies 0.26 ± 0.05 V from that of the stack with no layer, for an unknown cause. So the zero of these shifts is unsure by about that much, and those from the blank were mostly more negative than the measured ones.", "threshold_shift_of_all_cells_V": {"mean": -0.503, "standard_error": 0.077, "cells": 111, "mean_from_the_stack_with_no_layer": -0.244}, "r2SCAN": {"vacuum_step_hafnia_less_silica_eV": -1.732, "slab_gap_eV": 3.407, "highest_filled_state_shares": {"Si": 0.04, "O": 0.95, "Hf": 0.0, "Ac": 0.01, "Sn": 0.0}, "lowest_empty_state_shares": {"Si": 0.01, "O": 0.56, "Hf": 0.12, "Ac": 0.02, "Sn": 0.29}, "threshold_shift_V": -0.046, "largest_force_left_eV_per_angstrom": 0.111, "dopants": {"Ac": {"effective_coordination_number": 4.77, "oxygen_bond_angstrom": 2.477, "share_of_its_oxygens_on_Si": 0.58, "share_of_its_oxygens_on_Hf": 0.26}, "Sn": {"effective_coordination_number": 4.95, "oxygen_bond_angstrom": 2.025, "share_of_its_oxygens_on_Si": 0.1, "share_of_its_oxygens_on_Hf": 0.8}}, "Si_O_Si_bridges": 42, "oxygens_on_one_Si": 12, "O_O_bonds": 0}, "structure_from_the_learned_potentials": {"cell_angstrom": [10.5, 10.5, 30.0], "elements": "Si O O Si O O O O O O O O O O Si O O O O Si O Si O Si O O O Si O O Si O Si Si O O O O O Si O O Si Si Si Si Si O O O O O O Si Si O O O Si Si Si Si O O O O O O Si Si O O O O O Hf O O Hf Hf O O O Hf Hf O Hf O Hf O O Hf O O O O O O O O O O Hf Hf O Hf O Hf Hf Hf O O Hf O O O O O O O O Hf O O O O O O Hf O O Hf O Hf Hf O Hf O Hf Hf Hf O O O Ac O O O O O Sn Ac Sn O O Sn O O Sn Ac O O O O O Ac", "tags": "0110000011001011011111110101001001100110111010111110011011000011000001101222211212122212221112222212212111211111211122111211212112221111222121221111111111111111111111", "positions_angstrom": [[5.218, 5.362, 8.15], [1.016, 6.313, 12.152], [0.117, 0.09, 11.353], [4.324, 3.213, 6.261], [1.137, 1.319, 6.077], [6.629, 0.207, 6.28], [0.399, 10.289, 8.231], [4.559, 6.758, 7.591], [3.277, 4.118, 10.284], [2.331, 0.652, 12.612], [2.836, 3.386, 5.619], [2.194, 7.564, 6.807], [0.486, 8.019, 10.246], [7.838, 1.337, 8.397], [1.98, 3.439, 9.507], [9.454, 5.744, 10.363], [4.456, 1.588, 6.39], [8.976, 9.464, 9.716], [6.377, 4.166, 17.068], [10.486, 3.11, 14.129], [5.4, 5.478, 9.744], [4.5, 9.73, 9.553], [3.83, 0.198, 10.631], [8.12, 2.375, 9.638], [0.028, 6.51, 5.659], [8.265, 8.549, 14.476], [10.154, 7.907, 7.812], [10.353, 6.878, 11.251], [5.563, 3.87, 5.385], [4.366, 4.037, 7.684], [1.096, 1.32, 11.773], [4.326, 9.26, 6.439], [7.028, 4.199, 6.087], [9.96, 4.738, 9.163], [6.5, 7.609, 12.554], [3.38, 8.829, 8.803], [7.637, 2.713, 6.295], [5.432, 8.65, 10.372], [8.42, 1.376, 10.879], [1.472, 2.885, 6.356], [4.159, 6.532, 11.689], [9.032, 10.006, 18.901], [4.837, 4.972, 16.995], [0.607, 7.782, 6.489], [4.451, 5.003, 10.984], [0.201, 0.11, 6.61], [7.991, 8.323, 12.942], [7.162, 3.471, 10.263], [0.257, 2.252, 12.768], [9.725, 4.448, 13.709], [0.187, 8.713, 17.08], [1.792, 2.91, 7.947], [9.182, 0.542, 6.298], [5.067, 7.928, 11.792], [9.024, 10.41, 11.031], [9.522, 5.233, 7.708], [9.508, 3.196, 9.305], [1.569, 2.206, 10.489], [10.381, 8.952, 9.044], [7.81, 1.194, 6.795], [5.103, 0.162, 6.831], [3.623, 8.076, 7.378], [1.042, 4.76, 9.448], [8.134, 9.752, 12.198], [5.194, 0.178, 8.439], [0.514, 9.245, 5.775], [6.644, 5.122, 7.382], [0.252, 3.848, 5.883], [9.777, 5.136, 6.121], [3.814, 0.056, 12.254], [5.108, 4.252, 12.232], [8.309, 4.967, 5.399], [1.846, 9.797, 18.982], [5.424, 8.486, 22.79], [5.425, 5.768, 22.606], [1.927, 7.022, 24.187], [1.926, 5.768, 22.606], [8.931, 7.425, 18.877], [8.849, 6.031, 20.475], [5.422, 1.766, 24.179], [6.943, 9.447, 17.195], [3.672, 0.474, 24.544], [3.587, 9.846, 20.876], [7.173, 9.604, 23.076], [0.174, 4.359, 23.093], [1.921, 3.242, 22.797], [3.555, 3.293, 19.329], [7.17, 2.914, 24.613], [8.921, 1.767, 24.182], [8.924, 3.245, 22.8], [7.279, 1.843, 20.398], [5.28, 0.285, 17.087], [6.981, 3.658, 14.258], [7.173, 8.168, 24.61], [1.917, 0.518, 22.592], [8.928, 5.773, 22.612], [8.92, 0.52, 22.593], [1.926, 8.489, 22.789], [7.248, 4.663, 20.951], [0.172, 2.913, 24.615], [5.422, 0.516, 22.592], [3.7, 1.829, 20.756], [3.674, 4.356, 23.086], [1.914, 0.714, 20.417], [0.094, 4.657, 20.927], [1.913, 6.025, 20.512], [3.675, 8.17, 24.608], [3.515, 8.551, 19.205], [5.401, 0.64, 20.462], [1.996, 2.271, 16.59], [7.244, 9.844, 20.881], [3.573, 4.629, 20.989], [5.425, 7.02, 24.188], [4.926, 0.904, 12.968], [5.378, 9.536, 19.142], [3.786, 7.114, 20.597], [7.17, 0.472, 24.548], [3.677, 5.725, 24.561], [1.908, 7.305, 18.866], [3.715, 3.73, 17.276], [2.228, 1.86, 18.662], [3.675, 9.605, 23.072], [8.225, 2.222, 17.721], [3.772, 9.211, 17.19], [7.175, 5.725, 24.566], [4.415, 5.353, 15.471], [8.925, 8.491, 22.798], [0.182, 9.921, 20.942], [7.212, 3.364, 19.056], [5.424, 3.241, 22.794], [0.182, 5.726, 24.569], [1.92, 1.766, 24.18], [6.507, 1.292, 15.754], [7.358, 8.744, 19.064], [5.365, 5.796, 20.426], [5.299, 1.582, 18.61], [0.176, 9.607, 23.074], [0.169, 0.472, 24.549], [8.927, 7.024, 24.194], [8.964, 0.665, 20.543], [7.174, 4.359, 23.091], [2.08, 8.023, 14.918], [3.672, 2.914, 24.61], [0.179, 8.169, 24.608], [7.748, 4.67, 12.246], [0.346, 3.174, 17.244], [4.055, 8.938, 12.587], [9.43, 2.177, 15.034], [0.145, 7.157, 20.71], [3.782, 1.227, 16.071], [1.962, 9.302, 16.358], [8.945, 10.193, 16.054], [0.18, 8.496, 19.12], [4.825, 6.102, 18.206], [1.106, 0.554, 16.039], [0.144, 3.58, 19.119], [8.874, 4.582, 18.984], [1.909, 4.538, 19.139], [7.732, 2.932, 15.922], [4.774, 2.745, 14.281], [5.408, 4.004, 19.478], [1.517, 3.335, 14.8], [9.051, 7.3, 12.2], [6.903, 7.1, 20.232], [0.058, 1.902, 20.23], [2.429, 6.091, 13.964]]}, "structure_after_r2SCAN": {"cell_angstrom": [10.5, 10.5, 30.0], "elements": "Si O O Si O O O O O O O O O O Si O O O O Si O Si O Si O O O Si O O Si O Si Si O O O O O Si O O Si Si Si Si Si O O O O O O Si Si O O O Si Si Si Si O O O O O O Si Si O O O O O Hf O O Hf Hf O O O Hf Hf O Hf O Hf O O Hf O O O O O O O O O O Hf Hf O Hf O Hf Hf Hf O O Hf O O O O O O O O Hf O O O O O O Hf O O Hf O Hf Hf O Hf O Hf Hf Hf O O O Ac O O O O O Sn Ac Sn O O Sn O O Sn Ac O O O O O Ac", "tags": "0110000011001011011111110101001001100110111010111110011011000011000001101222211212122212221112222212212111211111211122111211212112221111222121221111111111111111111111", "positions_angstrom": [[5.218, 5.362, 8.15], [0.944, 6.22, 12.043], [0.096, 0.073, 11.294], [4.324, 3.213, 6.261], [1.137, 1.319, 6.077], [6.629, 0.207, 6.28], [0.399, 10.289, 8.231], [4.559, 6.758, 7.591], [3.211, 4.183, 10.17], [2.286, 0.7, 12.605], [2.836, 3.386, 5.619], [2.194, 7.564, 6.807], [0.464, 8.017, 10.247], [7.838, 1.337, 8.397], [1.906, 3.457, 9.496], [9.337, 5.793, 10.306], [4.456, 1.588, 6.39], [8.953, 9.45, 9.687], [5.963, 4.304, 17.033], [10.201, 3.169, 13.986], [5.384, 5.508, 9.745], [4.47, 9.766, 9.547], [3.778, 0.226, 10.616], [8.033, 2.365, 9.649], [0.028, 6.51, 5.659], [8.034, 8.489, 14.43], [10.154, 7.907, 7.812], [10.28, 6.863, 11.205], [5.563, 3.87, 5.385], [4.366, 4.037, 7.684], [1.024, 1.322, 11.768], [4.326, 9.26, 6.439], [7.028, 4.199, 6.087], [9.876, 4.741, 9.176], [6.435, 7.57, 12.445], [3.38, 8.829, 8.803], [7.637, 2.713, 6.295], [5.429, 8.714, 10.353], [8.378, 1.366, 10.874], [1.472, 2.885, 6.356], [4.033, 6.634, 11.558], [8.535, 10.195, 18.738], [4.461, 5.108, 16.91], [0.607, 7.782, 6.489], [4.314, 5.094, 10.91], [0.201, 0.11, 6.61], [7.907, 8.306, 12.873], [6.989, 3.406, 10.208], [0.108, 2.156, 12.779], [9.479, 4.466, 13.43], [-0.246, 8.893, 16.919], [1.792, 2.91, 7.947], [9.182, 0.542, 6.298], [4.998, 7.968, 11.731], [8.992, 10.406, 10.996], [9.522, 5.233, 7.708], [9.404, 3.22, 9.348], [1.514, 2.258, 10.525], [10.381, 8.952, 9.044], [7.81, 1.194, 6.795], [5.103, 0.162, 6.831], [3.623, 8.076, 7.378], [0.953, 4.756, 9.451], [8.108, 9.75, 12.177], [5.194, 0.178, 8.439], [0.514, 9.245, 5.775], [6.644, 5.122, 7.382], [0.252, 3.848, 5.883], [9.777, 5.136, 6.121], [3.772, 0.098, 12.241], [4.886, 4.35, 12.195], [8.309, 4.967, 5.399], [1.317, 10.012, 18.871], [4.9, 8.747, 22.635], [4.902, 6.028, 22.451], [1.404, 7.282, 24.032], [1.403, 6.029, 22.451], [8.44, 7.634, 18.726], [8.354, 6.273, 20.322], [4.898, 2.027, 24.024], [6.444, 9.576, 17.046], [3.149, 0.734, 24.389], [3.07, 10.088, 20.733], [6.65, 9.865, 22.921], [-0.349, 4.62, 22.938], [1.398, 3.502, 22.642], [3.05, 3.515, 19.215], [6.647, 3.174, 24.458], [8.397, 2.027, 24.027], [8.4, 3.505, 22.646], [6.768, 2.06, 20.282], [4.838, 0.462, 16.958], [6.703, 3.876, 14.258], [6.649, 8.429, 24.454], [1.394, 0.778, 22.437], [8.404, 6.033, 22.457], [8.397, 0.78, 22.438], [1.402, 8.749, 22.634], [6.763, 4.899, 20.799], [-0.352, 3.174, 24.46], [4.899, 0.776, 22.437], [3.191, 2.056, 20.63], [3.15, 4.617, 22.931], [1.391, 0.952, 20.272], [-0.415, 4.895, 20.773], [1.406, 6.251, 20.352], [3.152, 8.43, 24.453], [2.999, 8.798, 19.074], [4.9, 0.865, 20.308], [1.583, 2.471, 16.461], [6.746, 10.067, 20.724], [3.056, 4.876, 20.846], [4.901, 7.281, 24.033], [4.876, 0.945, 12.973], [4.876, 9.745, 19.01], [3.287, 7.343, 20.435], [6.647, 0.732, 24.394], [3.154, 5.986, 24.406], [1.413, 7.517, 18.714], [3.291, 3.915, 17.177], [1.732, 2.079, 18.538], [3.151, 9.865, 22.917], [7.881, 2.466, 17.702], [3.273, 9.41, 17.071], [6.651, 5.986, 24.411], [4.129, 5.506, 15.385], [8.401, 8.752, 22.643], [-0.345, 10.175, 20.81], [6.731, 3.597, 18.954], [4.901, 3.501, 22.639], [-0.342, 5.986, 24.414], [1.397, 2.027, 24.025], [6.168, 1.478, 15.739], [6.856, 8.942, 18.908], [4.861, 6.019, 20.257], [4.826, 1.766, 18.472], [-0.348, 9.867, 22.919], [-0.354, 0.732, 24.394], [8.403, 7.284, 24.039], [8.454, 0.886, 20.368], [6.65, 4.619, 22.936], [1.686, 8.34, 14.677], [3.148, 3.175, 24.454], [-0.345, 8.43, 24.453], [7.492, 4.807, 12.135], [-0.055, 3.489, 17.053], [4.027, 8.98, 12.57], [9.092, 2.317, 14.926], [-0.353, 7.407, 20.553], [3.364, 1.414, 15.947], [1.5, 9.518, 16.16], [8.482, 10.327, 15.846], [-0.32, 8.707, 18.936], [4.41, 6.252, 18.111], [0.657, 0.776, 15.948], [-0.379, 3.805, 18.918], [8.388, 4.844, 18.834], [1.398, 4.748, 19.009], [7.434, 3.101, 15.869], [4.486, 2.874, 14.172], [4.91, 4.167, 19.424], [1.197, 3.49, 14.696], [9.019, 7.321, 12.183], [6.41, 7.317, 20.093], [-0.464, 2.148, 20.06], [2.231, 6.291, 13.942]]}, "run_times": ["melt and quench of 2 cells with the learned potential PET-MAD, 64 runs (166 atoms): 2,729 to 7,114 s each on 4 vCPUs (AMD EPYC, Intel Xeon).", "r²SCAN relaxation, 127 runs (166 atoms): 375 to 3,554 s each on 16 vCPUs (AMD EPYC, Intel Xeon).", "HSE06 single point, 3 runs (166 atoms): 745 to 1,917 s each on 16 vCPUs (AMD EPYC, Intel Xeon)."]}